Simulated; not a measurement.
{"formula": "SrCaMgP2", "space_group": "Cmc2_1", "property": "spin–orbit splittings at the band edges", "method": {"name": "r²SCAN with spin–orbit coupling", "program": "dft", "known_error": "In our tests on 11 semiconductors with no atom heavier than tellurium, r²SCAN's split-off energies were typically 5% under the measured ones (in Carrier and Wei, arXiv:cond-mat/0403409), while its gaps are usually too narrow, and its spin splittings have had only one test against measurement (Sakano et al., arXiv:1205.3005)."}, "notes": ["The bands, and so the gap, were made self-consistent with spin–orbit coupling, with no atom moved.", "Coordinates of k are in the reciprocal axes of the conventional cell.", "The remaining notes are on the crystal's structure and ground state.", "The gap in r²SCAN+rVV10 is typically 20 to 30% too narrow, by our tests."], "values": {"r²SCAN_gap_without_the_coupling_eV": 1.44, "r²SCAN_gap_with_the_coupling_eV": 1.44, "valence_top_at": "near k = (0.03, 0, 0)", "conduction_bottom_at": "zone-boundary point k = (0, 1, 0)", "valence_spin_splitting_meV": 8, "valence_spin_splitting_coefficient_α_eV_Å": 0.11, "conduction_spin_splitting_meV": 0, "conduction_spin_splitting_coefficient_α_eV_Å": "under 0.05"}, "structure": {"cell": {"a": 4.263, "b": 16.576, "c": 6.967}, "sites": [["Sr", "4a", 0, 0.2002, 0], ["Ca", "4a", 0, 0.0303, 0.3127], ["Mg", "4a", 0, 0.4048, 0.1521], ["P", "4a", 0, 0.1683, 0.5574], ["P", "4a", 0, 0.4431, 0.5201]], "relaxed_in": "r²SCAN+rVV10", "starting_structure": "a calculated one from the Open Quantum Materials Database"}, "ground_state": {"method": "r²SCAN+rVV10", "program": "dft", "energy_above_hull_meV_per_atom": 0, "magnetic_order": "none"}, "notes_on_the_results": {"notes": ["Without the coupling, the valence edge at Γ has three levels within 276 meV. With it, the second pair of levels there lies 208 meV lower than the first, and the third 285 meV lower. The closest fit to one threefold level has a split-off energy of 58 meV. That doesn't count as a value, since unrelated levels can fit an energy so far under their spread by chance.", "Without the coupling, the conduction edge isn't a threefold level that lies clear of the other bands, so it gets no split-off energy.", "Spins at the valence edge: the band's two branches lie 7.6 meV apart. The edge lies 0.041 Å⁻¹ from Γ, where time reversal makes them meet, and 1.8 meV higher than the band there. Near Γ they part by 2αk, with a linear coefficient α of 0.11 eV Å along [1 0 0], under 0.05 along [0 1 0], and next to nothing at right angles to both. The spins mix Rashba's pattern with Dresselhaus's. Their component along any one axis makes up at most 86% of their squared length, with each direction of k weighted by its splitting squared. Rashba's pattern makes up 15% of the spins' squared length, with the same weights.", "Spins at the conduction edge: the band's two branches lie within 1 meV of each other. Near the zone-boundary point k = (0, 1, 0) they have no splitting that is linear in k, or one with a coefficient under 0.05 eV Å."]}, "run_times": {"this_property": ["r²SCAN single point, 2 runs (10 atoms): 13 s (48 k-points) and 24 s (162 k-points) on 4 vCPUs (AMD EPYC).", "r²SCAN single point with band energies, 3 runs (10 atoms, 48 k-points): from 13 s (bands at 8 k-points) to 26 s (bands at 67 k-points) on 4 vCPUs (AMD EPYC), summing to 52 s.", "r²SCAN+SOC single point with band energies (10 atoms, 48 k-points, with a search for the band edges over many further k-points): 38 s on 16 vCPUs (AMD EPYC).", "Together these used 16 vCPU-minutes."]}}